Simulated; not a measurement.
{"formula": "Ba2CdAsP", "space_group": "Cmc2_1", "property": "relaxed structure and formation energy", "method": {"name": "r²SCAN+rVV10", "program": "dft"}, "notes": ["A learned potential took the relaxation's first steps, and DFT finished it. No distortion of lower symmetry was looked for, except any that an order of spins or orbitals brings, so the crystal may be unstable against one.", "The hull is built from a list of measured and predicted phases of these elements, in the same method. Most of those were relaxed by a learned potential and then loosely by DFT, which in a few left the potential's cell as it was.", "A label such as Ba1 counts that element's sites, in the structure's order.", "The formation energy is relative to bcc Ba, hcp Cd, grey As and black P (measured enthalpies usually start from red P or else from white P, which lies higher).", "Our list of phases has no other structure of this formula, so none was compared."], "caution": "Some of these results are doubtful; see the notes after them.", "values": {"formation_energy_eV_per_atom": -1.119, "energy_above_hull_meV_per_atom": 6, "cohesive_energy_eV_per_atom": 3.6, "band_gap_eV": 0.96, "gap_is_direct": true, "least_direct_gap_eV": 0.96, "density_g_per_cm3": 5.25, "volume_Å3_per_atom": 31.2, "magnetic_order": "none", "dimensions_of_bonding": 3, "is_polar": true, "nearest_neighbours_Å": {"Cd–As": 2.73, "Cd–P": 2.79, "Ba–As": 3.17}, "neighbours": {"Ba1": "1 As at 3.17 Å, 4 P (2 at 3.22 and 2 at 3.31 Å) and 2 Cd at 3.42 Å [1 more As at 4.07 Å]", "Ba2": "3 As (1 at 3.21 and 2 at 3.26 Å) and 2 P at 3.37 Å [BaAs₃P₂ square pyramid]", "Cd": "2 As at 2.73 Å, 2 P at 2.79 and 2.88 Å and 2 Ba at 3.42 Å [CdAs₂P₂ tetrahedron, angles 102 to 113°]", "As": "2 Cd at 2.73 Å (113° apart) and 4 Ba (1 at 3.17, 1 at 3.21 and 2 at 3.26 Å)", "P": "2 Cd at 2.79 and 2.88 Å (129° apart) and 6 Ba (2 at 3.22, 2 at 3.31 and 2 at 3.37 Å)"}, "shortest_distances_of_other_pairs_Å": {"Ba–Ba": 3.81}, "lowest_mixture_of_other_formulas": [{"formula": "Ba2CdAs2", "space_group": "Cmc2_1", "share_of_atoms": 0.5, "formation_energy_eV_per_atom": -1.164, "structure_is_from": "the Materials Project"}, {"formula": "Ba2CdP2", "space_group": "Cmc2_1", "share_of_atoms": 0.5, "formation_energy_eV_per_atom": -1.088, "structure_is_by_analogy": true}], "energy_above_that_mixture_meV_per_atom": 6}, "structure": {"cell": {"a": 4.548, "b": 17.316, "c": 7.923}, "sites": [["Ba", "4a", 0, 0.0387, 0], ["Ba", "4a", 0, 0.2004, 0.3258], ["Cd", "4a", 0, 0.4066, 0.1445], ["As", "4a", 0, 0.1724, 0.726], ["P", "4a", 0, 0.4432, 0.8017]], "relaxed_in": "r²SCAN+rVV10", "before_relaxation": {"source": "a calculated one from the Open Quantum Materials Database", "space_group": "Cmc2_1", "cell": {"a": 4.585, "b": 17.518, "c": 8.046}, "sites": [["Ba", "4a", 0, 0.0379, 0], ["Ba", "4a", 0, 0.2008, 0.3345], ["Cd", "4a", 0, 0.407, 0.1467], ["As", "4a", 0, 0.1718, 0.7311], ["P", "4a", 0, 0.442, 0.8032]]}}, "notes_on_the_results": {"notes": ["Through its 1 As and 4 P, Ba1 shares edges with 6 Ba and 4 Cd, and corners with 11 Ba (Ba–As/P–Ba 109 to 146°) and 2 Cd. Through its 3 As and 2 P, Ba2 shares edges with 4 Ba and 3 Cd, and corners with 11 Ba (Ba–As/P–Ba 98 to 146°) and 4 Cd. Through its 2 As and 2 P, Cd shares edges with 7 Ba, and corners with 6 Ba and 4 Cd (Cd–As/P–Cd 113 to 129°).", "No moments survive from a start with parallel spins.", "The band gap is direct, at Γ.", "At its size, the gap in r²SCAN+rVV10 is typically 20 to 40% too narrow, by our tests, and can be under half the real one."], "on_the_method": {"known_error": "On compounds with a large volume per atom in our tests, it missed measured formation enthalpies by 0.06 eV per atom and volumes by 1.7% on average. Its competing phases and elements may have used any of our builds. Put on one zero, their energies agreed within 0.13 meV per atom in nine of ten, but about one magnetic run in fifty ended in another state."}}, "run_times": {"relaxation_and_ground_state": ["The learned potential PET-MAD, first guess at the structure, which DFT may not use (10 atoms): 10 s on 4 vCPUs (AMD EPYC).", "r²SCAN+rVV10 single point, 3 runs (10 atoms): from 21 s (36 k-points, spin-polarised) to 46 s (192 k-points) on 4 vCPUs (Intel Xeon), summing to 1.7 min.", "r²SCAN+rVV10 relaxation (10 atoms, 60 k-points, 5 steps): 12 s on 16 vCPUs (Intel Xeon).", "r²SCAN+rVV10 single point with band energies (10 atoms, 80 k-points, bands at 96 k-points): 17 s on 16 vCPUs (Intel Xeon).", "r²SCAN+rVV10 single point with band energies (10 atoms, 80 k-points, bands at 4 k-points): 28 s on 4 vCPUs (Intel Xeon).", "Together these used 17 vCPU-minutes."]}}